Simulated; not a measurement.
{"formula": "Ni2RuIr2", "space_group": "Immm", "property": "magnetic ordering temperature, exchange couplings and magnons", "method": {"name": "r²SCAN linear response, with a classical Monte Carlo", "program": "The DFT code and UppASD 6.0.2"}, "notes": ["The spins are turned slightly, with all the electrons free to relax, and the energy is mapped on E = −Σ J e·e over pairs of unit vectors, so a positive J favours parallel spins.", "The model leaves out anisotropy, which can hold a collinear order against a small gain.", "The Curie–Weiss temperature is much rougher than an ordering temperature, and can have the wrong sign where couplings compete.", "A coupling's neighbours are the number of such pairs that an atom of its first site has, on average.", "The values leave out spin–orbit coupling.", "The remaining notes are on the crystal's structure and ground state.", "r²SCAN can give a metal moments that are too large, or that the real one lacks, and can choose the wrong order."], "caution": "Some of these results are doubtful; see the notes after them.", "structure": {"cell": {"a": 2.664, "b": 3.703, "c": 12.927}, "sites": [["Ni", "4i", 0, 0, 0.2028], ["Ru", "2a", 0, 0, 0], ["Ir", "4i", 0, 0, 0.3955]], "relaxed_in": "r²SCAN", "starting_structure": "a calculated one from the Alexandria database"}, "values": {"curie_temperature_K": null, "mean_field_temperature_K": null, "curie_weiss_temperature_K": 190, "model_keeps_the_order": false, "magnon_bandwidth_meV": null, "mean_spins_with_what_they_induce_μB": {"Ni": 0.7}, "chief_couplings": [{"pair": "Ni–Ni", "distance_Å": 2.59, "neighbours": 4, "J_meV": 5.5}, {"pair": "Ni–Ni", "distance_Å": 2.66, "neighbours": 2, "J_meV": 8.1}, {"pair": "Ni–Ni", "distance_Å": 3.7, "neighbours": 2, "J_meV": 0.7}, {"pair": "Ni–Ni", "distance_Å": 4.57, "neighbours": 4, "J_meV": -0.2}, {"pair": "Ni–Ni", "distance_Å": 4.57, "neighbours": 4, "J_meV": 0.08}, {"pair": "Ni–Ni", "distance_Å": 5.33, "neighbours": 2, "J_meV": 2.9}, {"pair": "Ni–Ni", "distance_Å": 7.68, "neighbours": 1, "J_meV": -3.0}, {"pair": "Ni–Ni", "distance_Å": 10.52, "neighbours": 4, "J_meV": 2.4}]}, "ground_state": {"method": "r²SCAN", "program": "dft", "energy_above_hull_meV_per_atom": 59, "magnetic_order": "ferromagnetic"}, "notes_on_the_results": {"notes": ["In this calculation it is a metal. The moment on Ir (0.17 μB) counts as induced, and not as a spin. Induced moments are by Hirshfeld's partitioning.", "All of one atom's couplings add up to: Ni +49.0 meV. The model fades them out between 12 and 24 Å, and each sum is of the faded ones, though the chief couplings are given whole.", "Cooled in UppASD, the model ends in a spiral with a period of about 11 Å, 1.2 meV per spin below this order. That gain is 4.7% of the cooled state's energy. In that state the Ni–Ni pairs at 7.68 Å that are parallel in this order have a mean cosine of −1.00, and the Ni–Ni pairs at 9.46 Å that are parallel in this order have a mean cosine of −0.27.", "In a classical Monte Carlo (UppASD) the cooled state orders at 154 K, against 197 K in mean field. Since that state isn't the collinear order that was calculated, neither of its temperatures is given as a value. Couplings from small turns may not hold so far from the calculated order, so they suggest only that turning some spins would lower it. Moments this small change their size as they turn, which the model leaves out, so the temperatures may be wrong by a factor of two or more.", "The response is on a k-mesh of 1,600 points, with a smearing of 0.1 eV.", "A metal's distant couplings converge slowly. In our test on 142 metals of up to 16 atoms, by the force theorem, a k-mesh 1.5 times as fine, with the couplings faded out by 36 Å, changed the mean-field temperature by a median 1%. It changed those stiffnesses and magnon speeds that we would give as values by a median 3%, and one in ten by over 14%, and it reversed the order's stability against small turns in 9 of the metals."]}, "run_times": {"this_property": ["r²SCAN single point (5 atoms, 288 k-points, spin-polarised, light settings): 7 s on 4 vCPUs (AMD EPYC).", "r²SCAN single point with exchange couplings (5 atoms, 1,600 k-points, spin-polarised): 5.9 min on 8 vCPUs (Intel Xeon).", "UppASD, classical Heisenberg Monte Carlo temperature scan with the model's ground state (2 spins and 1,824 couplings per cell, supercells of some thousands of spins): 12 min on 4 vCPUs (Intel Xeon).", "Together these used 95 vCPU-minutes."]}}